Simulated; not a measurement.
{"formula": "GaAl3Sb4", "space_group": "P-43m", "property": "relaxed structure and formation energy", "method": {"name": "r²SCAN+rVV10", "program": "dft", "known_error": "On compounds with a large volume per atom in our tests, it missed measured formation enthalpies by 0.06 eV per atom and volumes by 1.7% on average. Its competing phases and elements may have used one too. Put on one zero, their energies agreed within 0.13 meV per atom in nine of ten, but about one magnetic run in fifty ended in another state."}, "notes": ["A learned potential took the relaxation's first steps, and DFT finished it. No distortion of lower symmetry was looked for, except any that an order of spins or orbitals brings, so the crystal may be unstable against one.", "The values with spin–orbit coupling rest on a further run, with no atom moved. All the others leave it out.", "The hull is built from a list of measured and predicted phases of these elements, in the same method. Most of those were relaxed by a learned potential and then loosely by DFT, which in a few left the potential's cell as it was.", "The formation energy is relative to α-Ga, fcc Al and rhombohedral Sb.", "Our list of phases has no other structure of this formula, so none was compared.", "Without spin–orbit coupling, a narrow gap in r²SCAN+rVV10 of a compound of Sb, Te, Hg or Tl can be too wide as well as too narrow.", "With spin–orbit coupling a gap in r²SCAN+rVV10 is usually too narrow, so it needn't be nearer the real one than the gap without."], "values": {"formation_energy_eV_per_atom": -0.227, "energy_above_hull_meV_per_atom": 2, "cohesive_energy_eV_per_atom": 3.41, "band_gap_eV": 0.77, "gap_is_direct": false, "least_direct_gap_eV": 0.98, "density_g_per_cm3": 4.56, "volume_Å3_per_atom": 29.02, "magnetic_order": "none", "formation_energy_with_spin_orbit_eV_per_atom": -0.226, "band_gap_with_spin_orbit_eV": 0.56, "least_direct_gap_with_spin_orbit_eV": 0.77, "dimensions_of_bonding": 3, "is_polar": false, "nearest_neighbours_Å": {"Ga–Sb": 2.65, "Al–Sb": 2.66}, "neighbours": {"Ga": "4 Sb at 2.65 Å [tetrahedron]", "Al": "4 Sb at 2.66 Å [tetrahedron]", "Sb": "1 Ga at 2.65 Å and 3 Al at 2.66 Å"}, "lowest_mixture_of_other_formulas": [{"formula": "AlSb", "space_group": "F-43m", "share_of_atoms": 0.75, "formation_energy_eV_per_atom": -0.238, "structure_is_from": "the Materials Project"}, {"formula": "GaSb", "space_group": "F-43m", "share_of_atoms": 0.25, "formation_energy_eV_per_atom": -0.206, "structure_is_from": "the Materials Project"}], "energy_above_that_mixture_meV_per_atom": 2}, "structure": {"cell": {"a": 6.146}, "sites": [["Ga", "1a", 0, 0, 0], ["Al", "3c", 0, 0.5, 0.5], ["Sb", "4e", 0.2494, 0.2494, 0.2494]], "relaxed_in": "r²SCAN+rVV10", "before_relaxation": {"source": "an ordered model of a disordered alloy, made by putting other elements into a structure from the Materials Project or the Crystallography Open Database and relaxing it with the learned potential PET-OMat", "space_group": "P-43m", "cell": {"a": 6.23}, "sites": [["Ga", "1a", 0, 0, 0], ["Al", "3c", 0, 0.5, 0.5], ["Sb", "4e", 0.2499, 0.2499, 0.2499]]}}, "notes_on_the_results": {"notes": ["No moments survive from a start with parallel spins.", "The band gap is indirect, from Γ to R. The least direct gap lies at Γ."]}, "run_times": {"relaxation_and_ground_state": ["The learned potential PET-MAD, first guess at the structure, which DFT may not use (8 atoms): 9 s on 4 vCPUs (AMD EPYC).", "r²SCAN+rVV10 single point, 3 runs (8 atoms): from 5 s (54 k-points) to 10 s (54 k-points, spin-polarised) on 4 vCPUs (AMD EPYC), summing to 21 s.", "r²SCAN+rVV10 relaxation (8 atoms, 5×5×5 k-mesh, 5 steps): 13 s on 4 vCPUs (AMD EPYC).", "r²SCAN+rVV10 single point with band energies, 2 runs (8 atoms, 5×5×5 k-mesh): 6 s (bands at 4 k-points) and 12 s (bands at 36 k-points) on 4 vCPUs (AMD EPYC).", "r²SCAN+rVV10+SOC single point with band energies, 2 runs (8 atoms, 54 k-points): 7 s (bands at 8 k-points) and 7 s (with a search for the band edges over many further k-points) on 16 vCPUs (AMD EPYC).", "Together these used 7.8 vCPU-minutes."]}}